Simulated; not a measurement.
{"formula": "SrMg2FeH8", "space_group": "P-3m1", "property": "lattice thermal conductivity", "of": {"temperature_K": 600}, "method": {"name": "the phonons' Boltzmann equation with three-phonon, four-phonon and isotope scattering, and wave-like tunnelling between branches, on forces from r²SCAN", "program": "The DFT code, phono3py 4.13 and FourPhonon 1.3, with our own scripts for the force constants", "known_error": "In our tests near 300 K, some in PBEsol, crystals that were too anharmonic for this method or had imaginary modes came out at 0.3 to 4 times the measured value."}, "notes": ["The crystal is taken as perfectly ordered, and any mixing of its elements on one kind of site, as in a solid solution, would usually lower the conductivity, and greatly if their masses differ widely.", "Wavevectors q are in the reciprocal axes of the conventional cell.", "The remaining notes are on the crystal's structure and ground state.", "The gap in r²SCAN is typically 20 to 30% too narrow, by our tests."], "caution": "Some of these results are doubtful; see the notes after them.", "structure": {"cell": {"a": 4.468, "c": 6.539}, "sites": [["Sr", "1a", 0, 0, 0], ["Mg", "2d", "1/3", "2/3", 0.3791], ["Fe", "1b", 0, 0, 0.5], ["H", "2d", "1/3", "2/3", 0.0882], ["H", "6i", 0.1611, 0.8389, 0.643]], "relaxed_in": "r²SCAN", "starting_structure": "a calculated one from the Materials Project"}, "values": {"conductivity_W_per_m_K": null}, "ground_state": {"method": "r²SCAN", "program": "dft", "energy_above_hull_meV_per_atom": 0, "magnetic_order": "none"}, "notes_on_the_results": {"notes": ["The conductivity isn't settled, since the calculation gives its phonons a mean width of 10.4% of their frequencies, which is too wide for the method, whose limit is 8%. That width may be the method's error, since the crystal has stiff bonds, with phonons up to 1912 cm⁻¹, and where such bonds swing, as in a molecular ion, this method can overstate four-phonon scattering. Without four-phonon scattering, whose calculated rates are unsure once they are so high, the mean width would be 5.1%. The fitted force constants give no imaginary phonon.", "The solution itself came to 3.23 W/(m K), as a mean over directions. That and the figures below may be far off, and count as no values. In our tests, crystals that were too anharmonic mostly came out at 0.4 to 0.9 times their measured conductivities, but CuI at 4 times. The force constants were fitted to the forces in 90 randomly displaced supercells, with Born charges found by perturbation theory with r²SCAN.", "By direction, the solution came to 3.72 W/(m K) in the plane of a and b, and 2.25 along c.", "The heat capacity is 3.18 MJ/(m³ K). In displacements as large as classical thermal motion's, the cubic forces are 26% of the harmonic ones. The strongest bonds set that figure, which says little of a loosely held atom. Over all the modes, most of which carry little heat, the phonons' widths are on average 10.4% of their frequencies, and would be 5.1% without four-phonon scattering. Four-phonon collisions make 14% of the scattering of those that carry the heat.", "Half of the heat is carried by phonons below 79 cm⁻¹, and nine tenths below 238, in a spectrum that reaches 1912 and whose widest gap runs from 1211 to 1743. Half is carried by free paths of over 13 nm, in modes that hold 0.87% of the heat capacity. Half is carried by phonons that are faster than 3.3 km/s, and half by those that live longer than 4.0 ps. These medians follow whichever modes still carry the heat, so more scattering can raise them.", "By frequency, in steps of 50 cm⁻¹ from zero, the shares of the heat are 22, 40, 11, 13, 4, 4 and 1%, with 4% above 350. By branch, counted from the lowest at each wavevector, the first 6 carry 20, 23, 22, 5, 9 and 8%, and the other 30 together 13%.", "These are the 8 modes with the largest shares of the heat on this mesh of 847 wavevectors, each with its number of equivalent wavevectors, its frequency, speed and lifetime, and their joint share: branch 1 at q = (1/11, 0, 0), ×6, 30 cm⁻¹, 3.8 km/s, 24 ps, 6.0%; branch 3 at q = (1/11, 0, 0), ×6, 51 cm⁻¹, 6.0 km/s, 8.1 ps, 5.1%; branch 3 at q = (0, 1/11, 1/7), ×6, 66 cm⁻¹, 5.5 km/s, 8.9 ps, 4.0%; branch 2 at q = (1/11, 0, 0), ×6, 33 cm⁻¹, 4.0 km/s, 13 ps, 3.6%; branch 3 at q = (1/11, 0, 1/7), ×6, 64 cm⁻¹, 5.4 km/s, 6.9 ps, 3.0%; branch 2 at q = (0, 1/11, 1/7), ×6, 41 cm⁻¹, 3.5 km/s, 13 ps, 2.4%; branch 2 at q = (1/11, 0, 1/7), ×6, 44 cm⁻¹, 3.9 km/s, 10 ps, 2.3%; branch 1 at q = (0, 0, 1/7), ×2, 28 cm⁻¹, 3.7 km/s, 26 ps, 2.1%. The modes nearest Γ also stand for the longer waves that the mesh misses, so their shares, and those of the lowest frequencies, depend on the mesh.", "It would be 20% higher without four-phonon scattering, 1% higher with one isotope of each element, and 1% lower by relaxation times, which treat every collision as resisting the flow. Tunnelling between modes gives 16% of it, or 0.51 W/(m K), which is left out of the shares of the heat above. Our own correction for the longest sound waves, which phono3py's mesh samples poorly, gives 12% of the conductivity. In grains of 100 nm, whose walls scatter every phonon, it is 2.70 W/(m K), or 84% as much. That includes 0.51 W/(m K) of tunnelling, which was calculated again with the walls' scattering added to the modes' widths. Of the heat in those grains, tunnelling aside, half is carried below 92 cm⁻¹ and nine tenths below 264, and the lowest three branches carry 58%. With tunnelling, the conductivity within such a grain is 3.17 W/(m K) along a, 3.17 along b and 1.75 along c. Tunnelling isn't calculated again for the mean values without four-phonon scattering and with one isotope of each element, but is held at 0.51 W/(m K).", "By the fitted force constants, the lowest optical mode at Γ is 116 cm⁻¹, moving the atoms mostly perpendicular to c, with 56% of its kinetic energy on Sr, 24% on Fe and 18% on Mg; and the lowest mode of the waves that double the cell, at A, is 83 cm⁻¹, moving the atoms mostly perpendicular to c, with 99% of its kinetic energy on Sr. A mode can be low because its atoms are heavy, so these shares needn't show which atom is held most loosely.", "At 600 K its phonons are strongly damped. Heat then also shifts their frequencies, which is left out, and can change the value by a third or more. The widths and the four-phonon share may be too high, and the conductivity too low, since the crystal has stiff bonds, with phonons up to 1912 cm⁻¹, and where such bonds swing, as in a molecular ion, this method can overstate four-phonon scattering. Hydrogen's zero-point motion is large, and its effect on the force constants is left out. In our test, r²SCAN gave LiH 1.5 times its measured conductivity, and NaH 3 times a pressed pellet's.", "A separate calculation of its harmonic spectrum, by frozen waves, found no imaginary mode at its own wavevectors."]}, "run_times": {"this_property": ["Drawing of randomly displaced supercells: 2 s on 4 vCPUs (Intel Xeon).", "r²SCAN single point, 52 runs: from 4 s (48 atoms, 16 k-points) to 20 s (60 atoms, 40 k-points) on 16 vCPUs (AMD EPYC), summing to 7.5 min.", "r²SCAN single point, 42 runs: from 11 s (36 atoms, 16 k-points) to 21 s (60 atoms, 8 k-points) on 4 vCPUs (AMD EPYC), summing to 11 min.", "r²SCAN DFPT permittivity and Born charges with their ground state (12 atoms, 144 k-points, further k-points of its own for the field's response): 10 s on 16 vCPUs (AMD EPYC).", "phono3py and FourPhonon, phonon Boltzmann transport with three-phonon scattering and randomly sampled four-phonon processes, after a fit of force constants to given forces (12 atoms, 847 three-phonon q-points): 4.7 min on 16 vCPUs (Intel Xeon).", "Together these used 4.0 vCPU-hours."]}}